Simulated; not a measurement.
{"formula": "Ni2IrCu2Zn2", "space_group": "C2/m", "property": "Mössbauer parameters", "of": {"nucleus": "193Ir"}, "method": {"name": "r²SCAN", "program": "dft", "known_error": "These runs use's own PAW data, which differ from the ground state's."}, "notes": ["Spin–orbit coupling is left out, which can move the gradients at and beside Ir. In our tests it moved some heavy elements' by next to nothing, and Bi's in Bi₂Se₃ by over half."], "structure": {"cell": {"a": 8.036, "b": 3.69, "c": 5.758, "beta": 98.16}, "sites": [["Ni", "4i", 0.2832, 0, 0.8563], ["Ir", "2a", 0, 0, 0], ["Cu", "4i", 0.1453, 0, 0.433], ["Zn", "4i", 0.425, 0, 0.2803]], "relaxed_in": "r²SCAN", "starting_structure": "a calculated one from the Alexandria database"}, "values": {"sites": {"Ir": {"isomer_shift_mm_per_s": 0.13, "quadrupole_splitting_mm_per_s": -1.45, "Vzz_1e21_V_per_m2": -9.38, "asymmetry": 0.12, "Vzz_axis": "at 70° to its shortest bond (to Ni)"}}}, "ground_state": {"method": "r²SCAN", "program": "dft", "energy_above_hull_meV_per_atom": 67, "magnetic_order": "none"}, "notes_on_the_results": {"notes": ["The parameters are for atoms at rest. Velocities are for the γ ray of 73 keV. The splitting has the sign of eQVzz, for the ground level's tabulated quadrupole moment Q of +751 mb (Stone, IAEA, INDC(NDS)-0833, 2021).", "By Löwdin's projections in the DFT code, Ir's d orbitals hold 8.37 electrons, and dxy + dx²−y² − (dxz + dyz)/2 − dz² is −0.11, with z along the axis of Vzz. These counts move charge from anions to cations, so they compare only between sites with like neighbours, and to about 0.03 electron. A positive imbalance makes Vzz more positive, but uneven p orbitals, which aren't counted, often outweigh it.", "The isomer shift is against Ir metal, from the density at the nucleus by a straight line that is fitted to the measured shifts of 7 sites. So few sites make the known error itself unsure, and five of them are complex ions, which we calculated in salts of our own choice."]}, "run_times": {"this_property": ["r²SCAN single point with electric field gradients (7 atoms, 4,704 k-points): 29 s on 16 vCPUs (Intel Xeon).", "r²SCAN single point with electric field gradients on a coarser k-mesh as a check (7 atoms, 2,304 k-points): 87 s on 4 vCPUs (Intel Xeon).", "r²SCAN single point (7 atoms, 1,080 k-points): 25 s on 16 vCPUs (Intel Xeon).", "Together these used 20 vCPU-minutes."]}}